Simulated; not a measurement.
{"formula": "CsCdCmTe3", "space_group": "Cmcm", "property": "electric field gradients and quadrupole couplings", "method": {"name": "r²SCAN+rVV10", "program": "dft", "known_error": "In our tests on 74 crystals, none a known magnet or with a U, 83 quadrupole couplings lay typically 10% from the measured ones, but small ones can be far off, and in four salts with nearly degenerate d orbitals Fe's Mössbauer splittings were mostly 1.6 to 3 times too large."}, "notes": ["The gradients are for atoms at rest. Vzz is the tensor's principal value of largest size. A coupling is the size of eQVzz/h, for the isotope's tabulated quadrupole moment Q (Stone, IAEA, INDC(NDS)-0833, 2021). A site's number counts its element's sites in the structure's order.", "Spin–orbit coupling is left out, which can move the gradients at and beside Cm and Te. In our tests it moved some heavy elements' by next to nothing, and Bi's in Bi₂Se₃ by over half.", "The gradients are those of the magnetic state, whose order, uneven filling of the orbitals or slight distortion can give a site a gradient or an asymmetry that the structure's symmetry forbids. Where it makes a site's atoms differ, the largest is given. An NQR line leaves out the hyperfine field of that order, which would split it.", "The remaining notes are on the crystal's structure and ground state.", "Nearly all the compounds of Cm from which the hull is built are copies of like elements' compounds, so a missing competing phase is likelier than usual.", "The gap in r²SCAN+rVV10 is typically 20 to 30% too narrow, by our tests.", "With spin–orbit coupling a gap in r²SCAN+rVV10 is usually too narrow, so it needn't be nearer the real one than the gap without.", "r²SCAN+rVV10 can choose the wrong magnetic order, or give one to a crystal that really has none."], "caution": "Some of these results are doubtful; see the notes after them.", "values": {"sites": {"Cs": {"Vzz_1e21_V_per_m2": 2.55, "asymmetry": 0.34, "Vzz_axis": "along a", "isotope": "133Cs", "quadrupole_coupling_size_MHz": 0.211, "highest_NQR_line_MHz": 0.045}, "Cd": {"Vzz_1e21_V_per_m2": -5.43, "asymmetry": 0.31}, "Cm": {"Vzz_1e21_V_per_m2": null}, "Te1": {"Vzz_1e21_V_per_m2": -13.8, "asymmetry": 0.98}, "Te2": {"Vzz_1e21_V_per_m2": 25.0, "asymmetry": 0.09}}}, "structure": {"cell": {"a": 4.55, "b": 16.683, "c": 11.915}, "sites": [["Cs", "4c", 0, 0.2524, 0.25], ["Cd", "4c", 0, 0.5408, 0.25], ["Cm", "4a", 0, 0, 0], ["Te", "4c", 0, 0.9358, 0.25], ["Te", "8f", 0, 0.3734, 0.5486]], "relaxed_in": "r²SCAN+rVV10", "starting_structure": "a guess, made by putting other elements into another crystal's structure, with its cell estimated from like compounds, by learned potentials and a fit to DFT's volumes"}, "ground_state": {"method": "r²SCAN+rVV10", "program": "dft", "energy_above_hull_meV_per_atom": 0, "magnetic_order": "antiferromagnetic"}, "notes_on_the_results": {"notes": ["In 10²¹ V/m², Vzz comes out as +14.0 (asymmetry 0.00) at Cm. That isn't given as a value, since the f shell may be partly filled, and this calculation can't be relied on for which of its orbitals are filled.", "Where the asymmetry is near 1, Vzz's sign and axis say little.", "The remaining notes are on the crystal's structure and ground state.", "The ground state's band edges weren't searched for again with spin–orbit coupling, so its gap with that may be too wide."]}, "run_times": {"this_property": ["r²SCAN+rVV10 single point with electric field gradients (24 atoms, 48 k-points, spin-polarised): 2.9 min on 16 vCPUs (Intel Xeon)."]}}